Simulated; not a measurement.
{"formula": "Sr2AgAuBi2", "space_group": "P-6m2", "property": "plasma frequency and Fermi velocity", "method": {"name": "r²SCAN+rVV10", "program": "The DFT code and BoltzTraP2 26.3.1", "known_error": "In our tests on 28 metals, its plasma frequencies missed the measured ones by 13% in the median and were mostly too high, most of all in the magnets Fe and FeSn, at 1.7 and 2.6 times the measured."}, "notes": ["BoltzTraP2 interpolated the bands from 11440 irreducible k-points. The sums over the Fermi surface are at 300 K, without spin–orbit coupling. The plasma frequency is Drude's, unscreened. All electrons are taken to have one mean free path λ, which isn't calculated. Correlations that make electrons heavier are left out."], "caution": "Some of these results are doubtful; see the notes after them.", "structure": {"cell": {"a": 4.852, "c": 8.656}, "sites": [["Sr", "2g", 0, 0, 0.2511], ["Ag", "1c", "1/3", "2/3", 0], ["Au", "1f", "2/3", "1/3", 0.5], ["Bi", "1d", "1/3", "2/3", 0.5], ["Bi", "1e", "2/3", "1/3", 0]], "relaxed_in": "r²SCAN+rVV10", "starting_structure": "a calculated one from the Open Quantum Materials Database"}, "values": {"plasma_frequency_eV": 0.93, "rms_fermi_velocity_1e5_m_per_s": 4.91, "resistivity_times_mean_free_path_1e-16_ohm_m2": 314, "lowest_plasma_frequency_eV": 0.44, "highest_plasma_frequency_eV": 1.09, "resistivity_times_mean_free_path_along_best_axis_1e-16_ohm_m2": 238, "resistivity_times_mean_free_path_along_worst_axis_1e-16_ohm_m2": 865}, "ground_state": {"method": "r²SCAN+rVV10", "program": "dft", "energy_above_hull_meV_per_atom": 1, "magnetic_order": "none"}, "notes_on_the_results": {"notes": ["The plasma frequency is 1.09 eV in the ab plane and 0.44 along c, with a root mean square of 0.93. On their own k-mesh, these sums have 0.040 states per eV and atom at the Fermi level.", "The resistivity times λ is 238 × 10⁻¹⁶ Ω m² in the ab plane and 865 along c, with a harmonic mean of 314.", "In this method it has few carriers, whose number rests on a slight overlap of the bands, so these figures are only rough."]}, "run_times": {"this_property": ["r²SCAN+rVV10 single point with band energies (6 atoms, 320 k-points, bands at 56 k-points): 19 s on 4 vCPUs (AMD EPYC).", "r²SCAN+rVV10 single point with band energies, 19 runs (6 atoms, 320 k-points): from 8 s (bands at 240 k-points) to 68 s (bands at 1,907 k-points) on 16 vCPUs, summing to 8.4 min.", "BoltzTraP2, band interpolation and Boltzmann transport, 5 runs (6 atoms, 5 bands): from 4 s (56 irreducible k-points) to 25 s (1,540 irreducible k-points) on 4 vCPUs (AMD EPYC), summing to 42 s.", "BoltzTraP2, band interpolation and Boltzmann transport, 2 runs (6 atoms, 5 bands): 97 s (4,176 irreducible k-points) and 15 min (11,440 irreducible k-points) on 32 vCPUs (AMD EPYC).", "Together these used 11 vCPU-hours."]}}